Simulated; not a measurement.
{"formula": "Nb4SnB2As", "space_group": "P-6m2", "property": "plasma frequency and Fermi velocity", "method": {"name": "r²SCAN", "program": "The DFT code and BoltzTraP2 26.3.1", "known_error": "In our tests on 28 metals, its plasma frequencies missed the measured ones by 13% in the median and were mostly too high, most of all in the magnets Fe and FeSn, at 1.7 and 2.6 times the measured."}, "notes": ["BoltzTraP2 interpolated the bands from 132 irreducible k-points. The sums over the Fermi surface are at 300 K, without spin–orbit coupling. The plasma frequency is Drude's, unscreened. All electrons are taken to have one mean free path λ, which isn't calculated. Correlations that make electrons heavier are left out.", "The remaining notes are on the crystal's structure and ground state.", "r²SCAN puts grey tin, the reference for Sn, about 0.1 eV per atom too far below white tin, the metal (against the real difference in Mehl et al., arXiv:2010.07168). So a metal's formation energy can be about 0.1 eV too high for each Sn atom, as our fit to measured intermetallics also finds, with a wide scatter. That changes its energy above the hull only where elemental Sn is a competing phase."], "values": {"plasma_frequency_eV": 3.44, "rms_fermi_velocity_1e5_m_per_s": 4.45, "resistivity_times_mean_free_path_1e-16_ohm_m2": 20.0, "lowest_plasma_frequency_eV": 3.39, "highest_plasma_frequency_eV": 3.47, "resistivity_times_mean_free_path_along_best_axis_1e-16_ohm_m2": 18.8, "resistivity_times_mean_free_path_along_worst_axis_1e-16_ohm_m2": 23.2}, "structure": {"cell": {"a": 3.352, "c": 12.902}, "sites": [["Nb", "2g", 0, 0, 0.3606], ["Nb", "2h", "1/3", "2/3", 0.1737], ["Sn", "1a", 0, 0, 0], ["B", "2i", "2/3", "1/3", 0.2651], ["As", "1d", "1/3", "2/3", 0.5]], "relaxed_in": "r²SCAN", "starting_structure": "a calculated one from the Open Quantum Materials Database"}, "ground_state": {"method": "r²SCAN", "program": "dft", "energy_above_hull_meV_per_atom": 42, "magnetic_order": "none"}, "notes_on_the_results": {"notes": ["The plasma frequency is 3.47 eV in the ab plane and 3.39 along c, with a root mean square of 3.44. On their own k-mesh, these sums have 0.36 states per eV and atom at the Fermi level.", "The resistivity times λ is 18.8 × 10⁻¹⁶ Ω m² in the ab plane and 23.2 along c, with a harmonic mean of 20.0."]}, "run_times": {"this_property": ["r²SCAN single point with band energies, 2 runs (8 atoms, 432 k-points): 14 s (bands at 72 k-points) and 23 s (bands at 132 k-points) on 4 vCPUs.", "r²SCAN single point with band energies (8 atoms, 432 k-points, bands at 320 k-points): 14 s on 16 vCPUs (AMD EPYC).", "BoltzTraP2, band interpolation and Boltzmann transport, 2 runs (8 atoms, 6 bands): 5 s (72 irreducible k-points) and 8 s (132 irreducible k-points) on 4 vCPUs (Intel Xeon).", "Together these used 7.1 vCPU-minutes."]}}